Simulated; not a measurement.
{"formula": "SrLaON", "space_group": "R3m", "property": "effective masses", "method": {"name": "r²SCAN without spin–orbit coupling or phonons, as the bare bands' conductivity masses, averaged over each edge's carriers at 300 K", "program": "The DFT code and BoltzTraP2 26.3.1", "known_error": "We have no test on bands as narrow as its holes', whose masses depend strongly on the functional, and whose real carriers often hop as small polarons, while in our tests the electrons' masses of 12 semiconductors were 8% off HSE06's."}, "notes": ["A carrier's mass is the harmonic mean over directions.", "The distance to the next band is the least at one k-point, among the states within 0.1 eV of the edge.", "Coordinates of k are in the reciprocal axes of the conventional cell.", "The remaining notes are on the crystal's structure and ground state.", "The gap in r²SCAN is typically 20 to 30% too narrow, by our tests."], "values": {"electron_mass_mₑ": 0.63, "electron_masses_by_direction_mₑ": {"in the ab plane": 0.67, "along c": 0.55}, "electron_density_of_states_mass_mₑ": 1.5, "effective_density_of_conduction_states_at_300_K_per_cm3": 4.6e+19, "conduction_bottom_at": "zone-boundary point k = (0, 0.5, 1)", "distance_to_the_next_conduction_band_eV": 2.49, "hole_mass_mₑ": 3.4, "hole_masses_by_direction_mₑ": {"in the ab plane": 2.8, "along c": 5.6}, "hole_density_of_states_mass_mₑ": 12, "effective_density_of_valence_states_at_300_K_per_cm3": 1.1e+21, "valence_top_at": "zone-boundary point k = (0, 0.5, 1)", "distance_to_the_next_valence_band_eV": 0.0}, "structure": {"cell": {"a": 3.722, "c": 18.144}, "sites": [["Sr", "3a", 0, 0, 0], ["La", "3a", 0, 0, 0.4969], ["O", "3a", 0, 0, 0.2518], ["N", "3a", 0, 0, 0.7624]], "relaxed_in": "r²SCAN", "starting_structure": "a calculated one from the Alexandria database"}, "ground_state": {"method": "r²SCAN", "program": "dft", "energy_above_hull_meV_per_atom": 29, "magnetic_order": "none"}, "run_times": {"this_property": ["r²SCAN single point with band energies, 5 runs (4 atoms, 108 k-points): from 8 s (bands at 98 k-points) to 16 s (bands at 320 k-points) on 4 vCPUs (AMD EPYC), summing to 56 s.", "BoltzTraP2, band interpolation and Boltzmann transport (4 atoms, 3 bands, 615 irreducible k-points): 9 s on 4 vCPUs (Intel Xeon).", "Together these used 4.3 vCPU-minutes."]}}